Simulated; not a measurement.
{"formula": "MnGeS4", "space_group": "C2/m", "property": "one free layer's structure and bands, and the energy to peel it off the crystal", "method": {"name": "r²SCAN+rVV10, with HSE06 for the gap that is marked so", "program": "dft", "known_error": "Layers with moments or a Hubbard U are all but untested against measurement, and in our tests of r²SCAN+rVV10 on others its exfoliation energies lay within the wide scatter of measurements for three crystals and 35% under the one measurement for a fourth, the gaps of 11 monolayers were on average a fifth narrower than tunnelling spectra give on a substrate (which itself narrows them), and the ionisation energies of three dichalcogenides were within 0.15 eV of the usual values on a substrate, so that with the narrow gaps their affinities came out 0.4 to 0.6 eV too large, while wide-gap BN's ionisation energy was 1.5 eV too small. Those tests were all without HSE06."}, "notes": ["Those differ slightly, which adds to the error of any difference between the runs, and can by itself fail a check.", "The gap is called direct or indirect in the zone of the layer's magnetic cell.", "X lies along the layer's a, and Y along its b.", "The layer's values leave out spin–orbit coupling.", "The free layer keeps the order of spins that it has within the crystal, and no other was tried.", "The shortest contact between the crystal's layers is S–S.", "The layer was relaxed with about 14 Å of vacuum between its images, keeping its symmetry, and wasn't tested for distortions or unstable vibrations. Its cell is converged to about 0.3% by its stress, with any steps made between relaxations in fixed cells.", "The space group and the ground state are the bulk crystal's, as are the sizes of the errors in the later notes, though their warnings about the method hold for the layer too.", "The remaining notes are on the crystal's structure and ground state.", "Without a U, the gap in r²SCAN+rVV10 of a compound with moments on an open d shell can be several times too narrow.", "r²SCAN+rVV10 can choose the wrong magnetic order, or give one to a crystal that really has none."], "caution": "Some of these results are doubtful; see the notes after them.", "structure": {"free_layer": {"layer_group_in_its_standard_setting": "p2/m11", "cell": {"a": 3.382, "b": 11.736, "gamma": 90.0}, "columns": ["element", "x", "y", "height_Å", "moment_within_its_sphere_μB"], "atoms": [["Mn", 0.0, 0.0, 0.0, -2.97], ["Mn", 0.0, 0.5, 0.0, 2.97], ["Ge", 0.5, 0.25, 0.0, 0.0], ["Ge", 0.5, 0.75, 0.0, 0.0], ["S", 0.0, 0.3362, -1.353, -0.05], ["S", 0.0, 0.8362, -1.353, 0.05], ["S", 0.5, 0.0807, -1.325, 0.08], ["S", 0.5, 0.5807, -1.325, -0.08], ["S", 0.5, 0.4193, 1.325, -0.08], ["S", 0.5, 0.9193, 1.325, 0.08], ["S", 0.0, 0.1638, 1.353, 0.05], ["S", 0.0, 0.6638, 1.353, -0.05]], "relaxed_in": "r²SCAN+rVV10"}, "bulk_crystal": {"cell": {"a": 12.874, "b": 3.387, "c": 5.877, "beta": 116.56}, "sites": [["Mn", "2a", 0, 0, 0], ["Ge", "2d", 0, 0.5, 0.5], ["S", "4i", 0.1171, 0, 0.4422], ["S", "4i", 0.3849, 0, 0.0488]], "relaxed_in": "r²SCAN+rVV10", "starting_structure": "a calculated one from the Alexandria database"}}, "values": {"exfoliation_energy_meV_per_Å2": 18.4, "exfoliation_energy_meV_per_atom": 61, "exfoliation_energy_from_a_better_stacking_meV_per_Å2": 19.0, "layer_band_gap_eV": 0.54, "layer_gap_is_direct": false, "layer_least_direct_gap_eV": 1.06, "layer_valence_top_at": "Γ", "layer_conduction_bottom_at": "X", "layer_band_gap_hse06_eV": 1.05, "layer_ionisation_energy_eV": 6.5, "layer_electron_affinity_eV": 5.96, "layer_magnetic_order": "antiferromagnetic", "layer_thickness_between_outermost_nuclei_Å": 2.71, "layer_strain_when_freed_percent": {"least": -0.2, "greatest": -0.1}, "layer_spacing_in_the_crystal_Å": 5.76, "shortest_contact_between_layers_Å": 3.6}, "ground_state": {"method": "r²SCAN+rVV10", "program": "dft", "energy_above_hull_meV_per_atom": 58, "magnetic_order": "antiferromagnetic"}, "notes_on_the_results": {"notes": ["By an estimate from runs of rigid layers, the crystal would gain 0.6 meV/Å² by sliding its layers to another stacking.", "Where the edges lie is less sure than the gap, since other valleys may come close.", "In HSE06, by the DFT code, at the same positions and without spin–orbit coupling, the layer's gap is 1.05 eV. The crystal's gap in HSE06 is 0.92 eV.", "The cell given is the layer's magnetic one, with 2 times the area of its chemical cell.", "Another pattern of opposed spins may be lower in the crystal."]}, "run_times": {"this_property": ["r²SCAN+rVV10 single point, 9 runs (12 atoms, spin-polarised): from 9 s (27 k-points, cell with vacuum) to 14 s (189 k-points) on 16 vCPUs (AMD EPYC), summing to 1.8 min.", "r²SCAN+rVV10 relaxation in a fixed cell, 4 runs (12 atoms, 27 k-points, spin-polarised, cell with vacuum): from 9 s to 13 s (both of those: 4 steps) on 16 vCPUs (AMD EPYC), summing to 43 s.", "r²SCAN+rVV10 single point with band energies, 2 runs (12 atoms, 27 k-points, spin-polarised, cell with vacuum): 21 s (bands at 44 k-points) and 32 s (bands at 82 k-points) on 16 vCPUs (AMD EPYC).", "HSE06 single point with band energies (12 atoms, 10 k-points, bands at 3 k-points, spin-polarised, cell with vacuum): 24 s on 32 vCPUs (AMD EPYC).", "HSE06 single point with band energies (12 atoms, 36 k-points, bands at 6 k-points, spin-polarised): 34 s on 16 vCPUs (AMD EPYC).", "PBEsol+U single point, 6 runs (12 atoms, 24 k-points, spin-polarised): 5 to 14 s each on 4 vCPUs (AMD EPYC), summing to 50 s.", "PBEsol+U search for the lowest filling of the orbitals (12 atoms, 24 k-points, spin-polarised, light settings): 12 s on 4 vCPUs (AMD EPYC).", "HSE06 single point with band energies (12 atoms, 36 k-points, bands at 6 k-points, spin-polarised): 3.5 min on 16 vCPUs (AMD EPYC).", "Together these used 2.3 vCPU-hours."]}}